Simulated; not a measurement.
{"formula": "Ti3NiIr2GaAl2", "space_group": "Amm2", "property": "surface energy and work function", "of": {"face": "(0 1 1)", "terminations": ["half a plane of Ga, with TiNiAl at 1.65 Å beneath it as cut", "half a plane of Ga, with Ir at 0.40 Å beneath it as cut"]}, "method": {"name": "r²SCAN on a slab", "program": "dft", "known_error": "In our r²SCAN tests, work functions were 0.2 eV too low on average and up to 0.7 (37 faces of 16 crystals), and five elements' mean surface energies within 21% of measurement; compounds' are untested."}, "notes": ["The slab has no spin, so any moment that Ni would take up at the face is left out.", "The surface stress is rough: in our test on one face of a metal, it went from 0.8 to 1.9 N/m with the mesh and the thickness.", "The cut leaves half of one plane on each side, and a face that ends in a whole plane can have very different values.", "The cut breaks 14.0 Ti–Ga (2.85 Å), 9.4 Ti–Al (2.89 Å), 9.4 Ti–Ir (2.68 Å), 4.7 Ir–Al (2.63 Å), 4.7 Ir–Ga (2.66 Å), 4.7 Ni–Ga (2.42 Å) and 4.7 Ti–Ni (2.73 Å) bonds per nm², for the two new faces together.", "The slab's two sides differ, so its energy and stress are their means, and any pair of numbers is in the order of the terminations.", "The slab is bare and stoichiometric. A learned potential (PET-OMat) chose its cut and starting positions, from which r²SCAN relaxed it, with its middle held. A reconstruction may have been missed, and no other thickness was tried.", "The values leave out spin–orbit coupling."], "values": {"mean_surface_energy_J_per_m2": 2.36, "work_function_eV": [4.49, 4.48], "mean_tensile_surface_stress_averaged_over_directions_N_per_m": 1.7, "outer_atoms_move_out_from_slab_middle_A": [{"Ga": -0.43}, {"Ga": 0.06}]}, "structure": {"cell": {"a": 3.013, "b": 12.26, "c": 7.134}, "sites": [["Ti", "2a", 0, 0, 0], ["Ti", "4d", 0, 0.1929, 0.4121], ["Ni", "2a", 0, 0, 0.6044], ["Ir", "4e", 0.5, 0.1691, 0.1038], ["Ga", "2b", 0.5, 0, 0.3383], ["Al", "4e", 0.5, 0.1313, 0.7408]], "relaxed_in": "r²SCAN", "starting_structure": "a calculated one from the Open Quantum Materials Database", "slab": {"atoms": 54, "thickness_A": 18.5, "surface_cell": {"a": 3.01, "b": 14.18, "gamma": 90.0}}}, "ground_state": {"method": "r²SCAN", "program": "dft", "energy_above_hull_meV_per_atom": 12, "magnetic_order": "none"}, "notes_on_the_results": {"notes": ["Another cut of this face gives 2.36 J/m², as the mean of its two sides."]}, "run_times": {"this_property": ["The learned potential PET-OMat, first guess at the structure, which DFT may not use (9 atoms): 8 s on 4 vCPUs (AMD EPYC).", "The learned potential PET-OMat, screening and relaxations of candidate slabs, 3 runs (at most 112 atoms): from 67 s (1 face) to 4.1 min (12 faces) on 16 vCPUs, summing to 6.6 min.", "r²SCAN relaxation in a fixed cell, 5 runs (cell with vacuum): from 41 s (27 atoms, 72 k-points, 5 steps) to 95 s (54 atoms, 36 k-points, 5 steps) on 16 vCPUs, summing to 6.0 min.", "r²SCAN single point, 10 runs: from 17 s (9 atoms, 1,584 k-points) to 2.6 min (54 atoms, 72 k-points, cell with vacuum) on 16 vCPUs, summing to 11 min.", "Together these used 6.4 vCPU-hours.", "These runs were for 5 cuts of its faces together."]}}